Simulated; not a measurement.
{"formula": "Sc3Ni2Al", "space_group": "P4/mmm", "property": "relaxed structure and formation energy", "method": {"name": "r²SCAN", "program": "dft", "known_error": "On alloys and other crystals with few anions or none in our tests, it missed measured formation enthalpies by 0.05 eV per atom and volumes by 1.5% on average. Its competing phases and elements may have used any of our builds. Put on one zero, their energies agreed within 0.13 meV per atom in nine of ten, but about one magnetic run in fifty ended in another state."}, "notes": ["A learned potential took the relaxation's first steps, and DFT finished it. No distortion of lower symmetry was looked for, except any that an order of spins or orbitals brings, so the crystal may be unstable against one.", "The hull is built from a list of measured and predicted phases of these elements, in the same method. Most of those were relaxed by a learned potential and then loosely by DFT, which in a few left the potential's cell as it was.", "In our tests the cohesive energies of 22 transition metals missed by 0.4 eV per atom on average, and a compound carries its elements' errors in proportion.", "The states at the Fermi level are averaged over about 0.1 eV.", "A label such as Sc1 counts that element's sites, in the structure's order.", "The formation energy is relative to hcp Sc (ferromagnetic in r²SCAN, unlike the real metal; the moments lower that metal by about 40 meV per Sc atom), ferromagnetic fcc Ni and fcc Al."], "structure": {"cell": {"a": 3.181, "c": 10.017}, "sites": [["Sc", "1a", 0, 0, 0], ["Sc", "2g", 0, 0, 0.3087], ["Ni", "2h", 0.5, 0.5, 0.1601], ["Al", "1d", 0.5, 0.5, 0.5]], "relaxed_in": "r²SCAN", "before_relaxation": {"source": "a calculated one from the Alexandria database", "space_group": "P4/mmm", "cell": {"a": 3.195, "c": 10.102}, "sites": [["Sc", "1a", 0, 0, 0], ["Sc", "2g", 0, 0, 0.3098], ["Ni", "2h", 0.5, 0.5, 0.1607], ["Al", "1d", 0.5, 0.5, 0.5]]}}, "values": {"formation_energy_eV_per_atom": -0.47, "energy_above_hull_meV_per_atom": 36, "cohesive_energy_eV_per_atom": 4.63, "band_gap_eV": 0.0, "states_at_fermi_level_per_eV_per_atom": 0.61, "unenhanced_sommerfeld_coefficient_mJ_per_K2_per_mol_of_atoms": 1.44, "density_g_per_cm3": 4.57, "volume_Å3_per_atom": 16.89, "magnetic_order": "none", "dimensions_of_bonding": 3, "is_polar": false, "nearest_neighbours_Å": {"Sc–Ni": 2.7, "Sc–Al": 2.96}, "neighbours": {"Sc1": "8 Ni at 2.76 Å and 6 Sc (2 at 3.09 and 4 at 3.18 Å)", "Sc2": "4 Ni at 2.70 Å, 4 Al at 2.96 Å and 5 Sc (1 at 3.09 and 4 at 3.18 Å)", "Ni": "8 Sc (4 at 2.70 and 4 at 2.76 Å) and 5 Ni (4 at 3.18 and 1 at 3.21 Å)", "Al": "8 Sc at 2.96 Å and 4 Al at 3.18 Å"}, "shortest_distances_of_other_pairs_Å": {"Ni–Al": 3.4}, "lowest_mixture_of_other_formulas": [{"formula": "Sc2Ni2Al", "space_group": "Immm", "share_of_atoms": 0.625, "formation_energy_eV_per_atom": -0.59, "structure_is_by_analogy": true}, {"formula": "Sc6Ni2Al", "space_group": "Immm", "share_of_atoms": 0.375, "formation_energy_eV_per_atom": -0.366, "structure_is_from": "Alexandria"}], "energy_above_that_mixture_meV_per_atom": 36}, "notes_on_the_results": {"notes": ["Another structure of this formula, one built by analogy with a form of Mg₃Ni₂Ga, in space group Fd-3m, lies 32 meV per atom below the crystal. That structure has a formation energy of −0.501 eV per atom and 16.8 Å³ per atom, and is listed with 24 atoms in its primitive cell. On its own mesh of k-points, that structure's gap is zero in r²SCAN.", "The relaxed crystal is itself among the listed phases, one from Alexandria.", "No lower state came from starting with parallel or opposed spins."]}, "run_times": {"relaxation_and_ground_state": ["The learned potential PET-OMat, first guess at the structure, which DFT may not use (6 atoms): 7 s on 4 vCPUs (Intel Xeon).", "r²SCAN single point, 13 runs: from 6 s (6 atoms, 384 k-points, light settings) to 25 s (12 atoms, 200 k-points, spin-polarised, light settings) on 4 vCPUs, summing to 3.0 min.", "r²SCAN relaxation (6 atoms, 392 k-points, 5 steps): 23 s on 4 vCPUs (Intel Xeon).", "r²SCAN single point with band energies (6 atoms, 432 k-points, bands at 207 k-points): 13 s on 4 vCPUs (Intel Xeon).", "Together these used 15 vCPU-minutes."]}}